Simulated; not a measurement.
{"formula": "Ag2CdSiSe2S2", "space_group": "C2", "property": "point defect", "of": {"defect": "S on Se's site"}, "method": {"name": "r²SCAN supercell at one k-point, searched from several starting structures in PBEsol, corrected for its size, and set against HSE06's band edges", "program": "VASP 6.6.1, with our DFT code for the band edges and the permittivity, and pydefect 0.10.1 for the correction"}, "notes": ["Charges from +2 to −2 were calculated, in a supercell of 48 atoms whose images lie 10.8 Å apart. There, at one mean-value k-point, away from Γ, VASP relaxed 15 defect structures with PBEsol, and then, with r²SCAN, the best at each charge that the defect held. A relaxation stops, often at its first step in the second functional, once it is predicted to gain under 4 meV more in the first or 8 meV in the second, and that gain is counted. One that runs out of steps may have up to 50 meV left. The size correction (after Kumagai and Oba) uses a static permittivity of 8.7 to 10.2 by axis.", "An electron that might trap itself beside it wasn't sought. Only the nearest neighbours are listed, so longer bonds may be left out.", "The remaining notes are on the crystal's structure and ground state.", "r²SCAN puts Cu's and Ag's filled d levels too high, so such a compound's gap is typically 0.6 to 1.1 eV too narrow, and can close."], "caution": "Some of these results are doubtful; see the notes after them.", "structure": {"cell": {"a": 13.061, "b": 5.675, "c": 5.685, "beta": 115.06}, "sites": [["Ag", "4c", 0.2498, 0, 0.2875], ["Cd", "2a", 0, 0.5184, 0], ["Si", "2b", 0, 0.0255, 0.5], ["Se", "4c", 0.1207, 0.7959, 0.8344], ["S", "4c", 0.1065, 0.2337, 0.3819]], "relaxed_in": "r²SCAN", "starting_structure": "a calculated one from the Open Quantum Materials Database"}, "values": {"stable_charges": null, "transition_levels": null, "formation_energy_with_fermi_level_at_valence_band_top_eV": null, "formation_energy_with_fermi_level_in_mid_gap_eV": null}, "ground_state": {"method": "r²SCAN", "program": "our DFT code", "energy_above_hull_meV_per_atom": 33, "magnetic_order": "none"}, "notes_on_the_results": {"notes": ["The band edges are HSE06's, by our DFT code, 1.7 eV apart. Aligned by the mean electrostatic potential, HSE06's valence-band top lies 0.44 eV below r²SCAN's, and its conduction-band bottom 0.20 eV above r²SCAN's, whose gap is 1.08 eV with the supercell's settings. Unless it is said below, a deep level stays put while those edges move, so its depth changes by that edge's shift.", "The defect's levels aren't settled, since at a charge of +2 the whole cell rearranged. Started from the same rearrangement, the perfect supercell gains nothing that matters in PBEsol, so the rearrangement is the defect's own, and reaches too far for this cell.", "The study goes on without counting those runs of the defect, so none of the numbers below is settled. That leaves no calculated state at a charge of +2, though one there may be stable. It may lie far lower, so any formation energy below may be far too high, and any charge beyond those that were calculated is a guess. The states that are counted give no level in the gap.", "At a charge of 0, it has 1 Si at 2.15 Å, 2 Ag at 2.56 to 2.58 Å and 1 Cd at 2.60 Å, where Se had 1 Si at 2.29 Å, 2 Ag at 2.67 Å and 1 Cd at 2.67 Å.", "Formation energy, not settled: −0.05 eV with the Fermi level in mid-gap (−0.05 eV at the valence-band top and −0.05 eV at the conduction-band bottom), under the conditions of growth that favour the defect most, with chemical potentials, counted from the elements at 0 K, of −0.17 eV for S and 0.00 eV for Se, in equilibrium with solid CdSe from the Materials Project, solid SiS₂ from the Materials Project, solid Ag₈SiSe₆ from Alexandria and solid Ag₂CdSiS₄ (structure by analogy). Where the energy is below zero, the defect would form until it had moved the Fermi level. These energies put the crystal 33 meV per atom above its competing phases of other formulas, so it is taken as level with them, which narrows the chemical potentials' range or fixes them.", "At a charge of +2 at least one starting structure didn't settle, or rearranged the whole cell, and is left out.", "These further numbers aren't settled. A state at a charge of +2 isn't counted, since the whole cell rearranged. If it is counted, then by r²SCAN's own states, at +2 and 0, the uncounted state at a charge of +2 misses being stable by 1.62 eV."], "on_the_method": {"known_error": "This sort of defect wasn't checked systematically, but donors' levels deeper than 0.1 eV were 0.4 eV from measured ones on average, and anion vacancies' 0.6 eV; formation energies were 0.5 eV off for Schottky and Frenkel pairs, nearly all in halides, and a like calculation of neutral oxygen vacancies was 0.8 eV off."}}, "run_times": {"this_property": ["Our DFT code, r²SCAN single point (8 atoms, 48 k-points): 9 s on 4 vCPUs (Intel Xeon 6975P-C).", "Our DFT code, HSE06 single point with band energies (8 atoms, 75 k-points, bands at 2 k-points): 75 s on 16 vCPUs (AMD EPYC).", "Our DFT code, r²SCAN single point with band energies (8 atoms, 5×5×5 k-mesh, bands at 4 k-points): 21 s on 4 vCPUs (AMD EPYC).", "Our DFT code, r²SCAN DFPT Γ-point phonons, permittivity and Born charges with their ground state (8 atoms, 128 k-points, further k-points of its own for the field's response): 4.7 min on 16 vCPUs (Intel Xeon).", "pydefect, finite-size charge corrections, 13 runs: 2 to 3 s each on 4 vCPUs (AMD EPYC), summing to 38 s.", "Its runs, timed or not, include those on the perfect crystal, and any on an element, but not those behind its hull of competing phases."]}}